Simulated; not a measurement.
{"formula": "MgPtSbO6", "space_group": "P-31c", "property": "relaxed structure and formation energy", "method": {"name": "r²SCAN", "program": "dft", "known_error": "On oxides and halides in our tests, it missed measured formation enthalpies by 0.07 eV per atom and volumes by 1% on average. Its competing phases and elements may have used one too. Put on one zero, their energies agreed within 0.13 meV per atom in nine of ten, but about one magnetic run in fifty ended in another state."}, "notes": ["A learned potential took the relaxation's first steps, and DFT finished it. No distortion of lower symmetry was looked for, except any that an order of spins or orbitals brings, so the crystal may be unstable against one.", "The values with spin–orbit coupling rest on a further run, with no atom moved and the spins started along c. All the others leave it out.", "The hull is built from a list of measured and predicted phases of these elements, in the same method. Most of those were relaxed by a learned potential and then loosely by DFT, which in a few left the potential's cell as it was.", "In our tests the cohesive energies of 22 transition metals missed by 0.4 eV per atom on average, and a compound carries its elements' errors in proportion.", "The states at the Fermi level are averaged over about 0.1 eV.", "The formation energy is relative to hcp Mg, fcc Pt, rhombohedral Sb and O₂ molecules.", "Our list of phases has no other structure of this formula, so none was compared.", "Without a U, r²SCAN can turn an insulating oxide or halide with moments into a metal.", "r²SCAN can give a metal moments that are too large, or that the real one lacks, and can choose the wrong order."], "structure": {"cell": {"a": 5.17, "c": 8.816}, "sites": [["Mg", "2b", 0, 0, 0], ["Pt", "2c", "1/3", "2/3", 0.25], ["Sb", "2d", "2/3", "1/3", 0.25], ["O", "12i", 0.0019, 0.348, 0.131]], "relaxed_in": "r²SCAN", "before_relaxation": {"source": "a calculated one from the Alexandria database", "space_group": "P-31c", "cell": {"a": 5.236, "c": 8.95}, "sites": [["Mg", "2b", 0, 0, 0], ["Pt", "2c", "1/3", "2/3", 0.25], ["Sb", "2d", "2/3", "1/3", 0.25], ["O", "12i", 0.0022, 0.3488, 0.1308]]}}, "values": {"formation_energy_eV_per_atom": -1.441, "energy_above_hull_meV_per_atom": 85, "cohesive_energy_eV_per_atom": 4.44, "band_gap_eV": 0.0, "states_at_fermi_level_per_eV_per_atom": 0.31, "unenhanced_sommerfeld_coefficient_mJ_per_K2_per_mol_of_atoms": 0.72, "density_g_per_cm3": 7.12, "volume_Å3_per_atom": 11.34, "magnetic_order": "ferromagnetic", "kind_of_order_is_decided_in_this_method": true, "net_moment_μB_per_formula_unit": 1.0, "formation_energy_with_spin_orbit_eV_per_atom": -1.45, "band_gap_with_spin_orbit_eV": 0.0, "states_at_fermi_level_with_spin_orbit_per_eV_per_atom": 0.49, "dimensions_of_bonding": 3, "is_polar": false, "nearest_neighbours_Å": {"Pt–O": 1.98, "Sb–O": 1.99, "Mg–O": 2.13}, "neighbours": {"Mg": "6 O at 2.13 Å [MgO₆ octahedron, angles 87 to 93°]", "Pt": "6 O at 1.98 Å [PtO₆ octahedron, angles 83 to 95°]", "Sb": "6 O at 1.99 Å [SbO₆ octahedron, angles 82 to 95°]", "O": "1 Pt at 1.98 Å, 1 Sb at 1.99 Å and 1 Mg at 2.13 Å"}, "shortest_distances_of_other_pairs_Å": {"Pt–Sb": 2.98, "Mg–Pt": 3.71, "Mg–Sb": 3.71}, "lowest_mixture_of_other_formulas": [{"formula": "MgSb2O6", "space_group": "P4_2/mnm", "share_of_atoms": 0.5, "formation_energy_eV_per_atom": -1.954, "structure_is_from": "the Materials Project"}, {"formula": "PtO2", "space_group": "Pnnm", "share_of_atoms": 0.25, "formation_energy_eV_per_atom": -0.625, "structure_is_from": "the Materials Project"}, {"formula": "Mg2PtO4", "space_group": "C2", "share_of_atoms": 0.194, "formation_energy_eV_per_atom": -2.009, "structure_is_by_analogy": true}, {"formula": "O2", "space_group": "C2/m", "share_of_atoms": 0.056, "formation_energy_eV_per_atom": -0.028, "structure_is_from": "the Materials Project"}], "energy_above_that_mixture_meV_per_atom": 85}, "notes_on_the_results": {"notes": ["Through its 6 O, Mg shares corners with 6 Pt and 6 Sb. Through its 6 O, Pt shares edges with 3 Sb, and corners with 6 Mg. Through its 6 O, Sb shares edges with 3 Pt, and corners with 6 Mg.", "Spin–orbit coupling takes its largest spin moment from 0.24 to 0.16 μB."]}, "run_times": {"relaxation_and_ground_state": ["The learned potential PET-MAD, first guess at the structure, which DFT may not use (18 atoms): 13 s on 4 vCPUs (Intel Xeon).", "r²SCAN single point, 3 runs (18 atoms): from 10 s (196 k-points, light settings) to 17 s (144 k-points, spin-polarised, light settings) on 4 vCPUs (AMD EPYC), summing to 39 s.", "r²SCAN single point, 10 runs (spin-polarised): from 7 s (18 atoms, 192 k-points, light settings) to 30 s (36 atoms, 96 k-points, light settings) on 16 vCPUs (AMD EPYC), summing to 2.6 min.", "r²SCAN relaxation, 6 runs (spin-polarised): from 19 s (18 atoms, 245 k-points, 6 steps) to 63 s (36 atoms, 300 k-points, 3 steps) on 16 vCPUs (AMD EPYC), summing to 3.7 min.", "r²SCAN single point with band energies, 3 runs (18 atoms, 432 k-points, spin-polarised): from 29 s (bands at 15 k-points) to 49 s (bands at 52 k-points) on 16 vCPUs (AMD EPYC), summing to 2.1 min.", "r²SCAN single point with density of states (18 atoms, 108 k-points, 864-point k-mesh for the density of states, spin-polarised): 21 s on 16 vCPUs (AMD EPYC).", "r²SCAN+SOC single point with density of states (18 atoms, 108 k-points, 864-point k-mesh for the density of states): 5.2 min on 16 vCPUs (AMD EPYC).", "Together these used 3.8 vCPU-hours."]}}